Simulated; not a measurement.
{"series": "Core levels after adsorption of light diatomic gases on Ru(0001), with a quarter layer of O in hcp hollows (2×2)", "what_changes": "the molecule", "about": "These values are gathered from the members' own records, and the series may have further members that aren't given here. A pair of members is compared in the methods that have both. The methods disagree on it if two put it in opposite orders, each by more than any stated margin, and it's otherwise too close to tell if one is within that margin. Signs are counted likewise. A percentage is null where the mean size is within the margin. Agreement between methods doesn't show that they're right.", "quantities": [{"quantity": "shift from the substrate's own line, of a surface atom that the species has changed, in eV", "methods_and_checks": ["Plane-wave PAW DFT in VASP 6.6.1, as the difference of total energies with and without a core hole, corrected on a surface for the hole's periodic images. Each functional takes the same structure, which r²SCAN+rVV10 in our DFT code relaxed, mostly from a learned potential's proposal. Each element's binding energies are tied to one measured line, so the functionals' agreement on their size shows little, and it's their changes between members that test them. The runs have a frozen core, and on our test molecules r²SCAN's 2p shifts of Al, Si, P and S were on average 6 to 7% larger than all-electron PySCF's, by up to 0.6 eV, and some metals' were off by as large a share or more. A small shift whose initial- and final-state parts nearly cancel can be off by a larger one. A member with unlike atoms of an element gives the sort that its note names. Unless the quantity names an element, that atom can be of another element from one member to the next, as the one that binds comes first. Outside metals each face has its own zero, its vacuum level, so a change of binding energy between faces includes that of their potentials, and spectra wouldn't show it as it stands. Members can differ in their site and coverage, and their own records have the known errors."], "members": [{"member": "H2", "note": "3d5/2 of surface Ru bonded to 2 H and 9 Ru; its own record has a doubt", "r²SCAN": -0.33, "RPBE": -0.3, "PBEsol": -0.3}, {"member": "N2", "note": "3d5/2 of surface Ru bonded to 9 Ru, and to N of the species", "r²SCAN": -0.24, "RPBE": -0.21, "PBEsol": -0.2}, {"member": "CO", "note": "3d5/2 of surface Ru bonded to 9 Ru, and to C of the species", "r²SCAN": -0.21, "RPBE": -0.2, "PBEsol": -0.21}, {"member": "NO", "note": "3d5/2 of surface Ru bonded to 9 Ru, and to N of the species", "r²SCAN": 0.39, "RPBE": 0.36, "PBEsol": 0.34}, {"member": "O2", "note": "3d5/2 of surface Ru bonded to 9 Ru, and to O of the species", "r²SCAN": -0.2, "RPBE": -0.18, "PBEsol": -0.17}], "agreement": {"margin": 0.1, "all methods": {"on_each_member's_sign": {"agree": 5, "disagree": 0}, "on_each_pair's_order": {"agree": 5, "disagree": 0, "too_close_to_tell": 5}}, "RPBE against r²SCAN": {"on_each_member's_sign": {"agree": 5, "disagree": 0}, "on_each_pair's_order": {"agree": 5, "disagree": 0, "too_close_to_tell": 5}, "mean_difference": 0.012, "mean_absolute_difference_as_percent_of_the_mean_size": 8.8, "mean_absolute_difference_in_changes_between_members_as_percent_of_their_mean_size": 9.5}, "PBEsol against r²SCAN": {"on_each_member's_sign": {"agree": 5, "disagree": 0}, "on_each_pair's_order": {"agree": 5, "disagree": 0, "too_close_to_tell": 5}, "mean_difference": 0.01, "mean_absolute_difference_as_percent_of_the_mean_size": 10.9, "mean_absolute_difference_in_changes_between_members_as_percent_of_their_mean_size": 14.2}}}, {"quantity": "N 1s binding energy from the Fermi level, in eV", "methods_and_checks": ["Plane-wave PAW DFT in VASP 6.6.1, as the difference of total energies with and without a core hole, corrected on a surface for the hole's periodic images. Each functional takes the same structure, which r²SCAN+rVV10 in our DFT code relaxed, mostly from a learned potential's proposal. Each element's binding energies are tied to one measured line, so the functionals' agreement on their size shows little, and it's their changes between members that test them. The runs have a frozen core, and on our test molecules r²SCAN's 2p shifts of Al, Si, P and S were on average 6 to 7% larger than all-electron PySCF's, by up to 0.6 eV, and some metals' were off by as large a share or more. A small shift whose initial- and final-state parts nearly cancel can be off by a larger one. A member with unlike atoms of an element gives the sort that its note names. Unless the quantity names an element, that atom can be of another element from one member to the next, as the one that binds comes first. Outside metals each face has its own zero, its vacuum level, so a change of binding energy between faces includes that of their potentials, and spectra wouldn't show it as it stands. Members can differ in their site and coverage, and their own records have the known errors."], "members": [{"member": "N2", "note": "1s of N in N2, bonded to N, and to Ru of the surface", "r²SCAN": 400.29, "RPBE": 400.08, "PBEsol": 400.26}, {"member": "NO", "note": "1s of N in NO, bonded to O, and to Ru of the surface", "r²SCAN": 400.32, "RPBE": 400.19, "PBEsol": 400.4}], "agreement": {"margin": 0.1, "all methods": {"on_each_member's_sign": {"agree": 2, "disagree": 0}, "on_each_pair's_order": {"agree": 0, "disagree": 0, "too_close_to_tell": 1}}, "RPBE against r²SCAN": {"on_each_member's_sign": {"agree": 2, "disagree": 0}, "on_each_pair's_order": {"agree": 0, "disagree": 0, "too_close_to_tell": 1}, "mean_difference": -0.17, "mean_absolute_difference_as_percent_of_the_mean_size": 0.0, "mean_absolute_difference_in_changes_between_members_as_percent_of_their_mean_size": null}, "PBEsol against r²SCAN": {"on_each_member's_sign": {"agree": 2, "disagree": 0}, "on_each_pair's_order": {"agree": 0, "disagree": 0, "too_close_to_tell": 1}, "mean_difference": 0.025, "mean_absolute_difference_as_percent_of_the_mean_size": 0.0, "mean_absolute_difference_in_changes_between_members_as_percent_of_their_mean_size": null}}}, {"quantity": "shift of the named atom's line from the free molecule's, in eV", "methods_and_checks": ["Plane-wave PAW DFT in VASP 6.6.1, as the difference of total energies with and without a core hole, corrected on a surface for the hole's periodic images. Each functional takes the same structure, which r²SCAN+rVV10 in our DFT code relaxed, mostly from a learned potential's proposal. Each element's binding energies are tied to one measured line, so the functionals' agreement on their size shows little, and it's their changes between members that test them. The runs have a frozen core, and on our test molecules r²SCAN's 2p shifts of Al, Si, P and S were on average 6 to 7% larger than all-electron PySCF's, by up to 0.6 eV, and some metals' were off by as large a share or more. A small shift whose initial- and final-state parts nearly cancel can be off by a larger one. A member with unlike atoms of an element gives the sort that its note names. Unless the quantity names an element, that atom can be of another element from one member to the next, as the one that binds comes first. Outside metals each face has its own zero, its vacuum level, so a change of binding energy between faces includes that of their potentials, and spectra wouldn't show it as it stands. Members can differ in their site and coverage, and their own records have the known errors."], "members": [{"member": "N2", "note": "1s of N in N2, bonded to N, and to Ru of the surface; counted from free N2's N bonded to N", "r²SCAN": -4.38, "RPBE": -4.57, "PBEsol": -4.32}, {"member": "CO", "note": "1s of C in CO, bonded to O, and to Ru of the surface; counted from free CO's C bonded to O", "r²SCAN": -5.55, "RPBE": -5.66, "PBEsol": -5.45}], "agreement": {"margin": 0.1, "all methods": {"on_each_member's_sign": {"agree": 2, "disagree": 0}, "on_each_pair's_order": {"agree": 1, "disagree": 0}}, "RPBE against r²SCAN": {"on_each_member's_sign": {"agree": 2, "disagree": 0}, "on_each_pair's_order": {"agree": 1, "disagree": 0}, "mean_difference": -0.15, "mean_absolute_difference_as_percent_of_the_mean_size": 3.0, "mean_absolute_difference_in_changes_between_members_as_percent_of_their_mean_size": 6.8}, "PBEsol against r²SCAN": {"on_each_member's_sign": {"agree": 2, "disagree": 0}, "on_each_pair's_order": {"agree": 1, "disagree": 0}, "mean_difference": 0.08, "mean_absolute_difference_as_percent_of_the_mean_size": 1.6, "mean_absolute_difference_in_changes_between_members_as_percent_of_their_mean_size": 3.4}}}, {"quantity": "O 1s binding energy from the Fermi level, in eV", "methods_and_checks": ["Plane-wave PAW DFT in VASP 6.6.1, as the difference of total energies with and without a core hole, corrected on a surface for the hole's periodic images. Each functional takes the same structure, which r²SCAN+rVV10 in our DFT code relaxed, mostly from a learned potential's proposal. Each element's binding energies are tied to one measured line, so the functionals' agreement on their size shows little, and it's their changes between members that test them. The runs have a frozen core, and on our test molecules r²SCAN's 2p shifts of Al, Si, P and S were on average 6 to 7% larger than all-electron PySCF's, by up to 0.6 eV, and some metals' were off by as large a share or more. A small shift whose initial- and final-state parts nearly cancel can be off by a larger one. A member with unlike atoms of an element gives the sort that its note names. Unless the quantity names an element, that atom can be of another element from one member to the next, as the one that binds comes first. Outside metals each face has its own zero, its vacuum level, so a change of binding energy between faces includes that of their potentials, and spectra wouldn't show it as it stands. Members can differ in their site and coverage, and their own records have the known errors."], "members": [{"member": "CO", "note": "1s of O in CO, bonded to C", "r²SCAN": 531.83, "RPBE": 531.81, "PBEsol": 531.87}, {"member": "NO", "note": "1s of O in NO, bonded to N", "r²SCAN": 532.2, "RPBE": 532.22, "PBEsol": 532.32}, {"member": "O2", "note": "1s of O in O2, bonded to O, and to 2 Ru of the surface", "r²SCAN": 531.12, "RPBE": 531.24, "PBEsol": 531.45}], "agreement": {"margin": 0.1, "all methods": {"on_each_member's_sign": {"agree": 3, "disagree": 0}, "on_each_pair's_order": {"agree": 3, "disagree": 0}}, "RPBE against r²SCAN": {"on_each_member's_sign": {"agree": 3, "disagree": 0}, "on_each_pair's_order": {"agree": 3, "disagree": 0}, "mean_difference": 0.04, "mean_absolute_difference_as_percent_of_the_mean_size": 0.0, "mean_absolute_difference_in_changes_between_members_as_percent_of_their_mean_size": 13.0}, "PBEsol against r²SCAN": {"on_each_member's_sign": {"agree": 3, "disagree": 0}, "on_each_pair's_order": {"agree": 3, "disagree": 0}, "mean_difference": 0.163, "mean_absolute_difference_as_percent_of_the_mean_size": 0.0, "mean_absolute_difference_in_changes_between_members_as_percent_of_their_mean_size": 26.9}}}]}